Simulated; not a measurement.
{"formula": "BaAgZnGe2", "space_group": "I-4m2", "property": "plasma frequency and Fermi velocity", "method": {"name": "r²SCAN", "program": "The DFT code and BoltzTraP2 26.3.1", "known_error": "In our tests on 28 metals, its plasma frequencies missed the measured ones by 13% in the median and were mostly too high, most of all in the magnets Fe and FeSn, at 1.7 and 2.6 times the measured."}, "notes": ["BoltzTraP2 interpolated the bands from 180 irreducible k-points. The sums over the Fermi surface are at 300 K, without spin–orbit coupling. The plasma frequency is Drude's, unscreened. All electrons are taken to have one mean free path λ, which isn't calculated. Correlations that make electrons heavier are left out."], "values": {"plasma_frequency_eV": 4.5, "rms_fermi_velocity_1e5_m_per_s": 7.8, "resistivity_times_mean_free_path_1e-16_ohm_m2": 19.4, "lowest_plasma_frequency_eV": 4.3, "highest_plasma_frequency_eV": 4.6, "resistivity_times_mean_free_path_along_best_axis_1e-16_ohm_m2": 18.9, "resistivity_times_mean_free_path_along_worst_axis_1e-16_ohm_m2": 20.5}, "structure": {"cell": {"a": 4.547, "c": 10.805}, "sites": [["Ba", "2a", 0, 0, 0], ["Ag", "2c", 0, 0.5, 0.25], ["Zn", "2d", 0, 0.5, 0.75], ["Ge", "4e", 0, 0, 0.381]], "relaxed_in": "r²SCAN", "starting_structure": "a calculated one from the Open Quantum Materials Database"}, "ground_state": {"method": "r²SCAN", "program": "dft", "energy_above_hull_meV_per_atom": 10, "magnetic_order": "none"}, "notes_on_the_results": {"notes": ["The plasma frequency is 4.60 eV in the ab plane and 4.30 along c, with a root mean square of 4.50. On their own k-mesh, these sums have 0.29 states per eV and atom at the Fermi level.", "The resistivity times λ is 18.9 × 10⁻¹⁶ Ω m² in the ab plane and 20.5 along c, with a harmonic mean of 19.4."]}, "run_times": {"this_property": ["r²SCAN single point with band energies, 3 runs (5 atoms, 400 k-points): from 10 s (bands at 66 k-points) to 38 s (bands at 320 k-points) on 4 vCPUs (AMD EPYC), summing to 65 s.", "BoltzTraP2, band interpolation and Boltzmann transport, 2 runs (5 atoms, 4 bands): 11 s (66 irreducible k-points) and 11 s (180 irreducible k-points) on 4 vCPUs (AMD EPYC).", "Together these used 5.8 vCPU-minutes."]}}